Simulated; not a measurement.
{"what": "Modifying a surface, as before an etch: added HF, on a rearranged form of bare monoclinic HfO₂(001)", "coverage": "6 HF molecules in the cell, which is 5.7 per nm², or 3/2 for each (1×1) cell of the unreconstructed face", "series": "The coverage changes, through 1, 3, 6, 9, 12 and 18 in the cell.", "method": "Plane-wave PAW DFT in our DFT code, with a smooth cutoff centred on 570 eV, a Γ-centred 2×2 mesh, a dipole correction, and Gaussian smearing of 0.02 eV, extrapolated to zero. Slabs and gases were relaxed in r²SCAN+rVV10. RPBE, rev-vdW-DF2 and HSE06 are single points on the r²SCAN+rVV10 structures and lattice, and of those only rev-vdW-DF2 has dispersion. The cell keeps the untreated lattice, so a modified layer can be strained. Energies have no zero-point, thermal or spin–orbit terms, and none is a barrier. Each slab's energy had a search for lower electronic states, spin-polarised ones included (a lighter one in HSE06). Each gas is the lowest of a few shapes, in each functional's own lowest spin, which needn't be the measured ground state.", "starting_surface": "Hf₃₂O₆₄, over 105.5 Å². The slab was cut from the bulk crystal, with 4 trilayers, of which the lowest is held. Its back is bare and relaxed. All that, and any count in its name, describes the surface as it was first made. A further search with nothing added, on learned potentials and then in DFT, found a rearranged form, which is the start here. Its energy against the first, in eV a cell, is -0.35 in r²SCAN+rVV10, -0.07 in RPBE and -0.15 in rev-vdW-DF2. Back bonds broken: 2 Hf–O. New ones: 2 Hf–O. A real surface needn't have this form.", "search": "Basin hopping with short anneals, on the learned potentials PET-MAD-XS and PET-MAD-S (1.6), which have no spin, tried 11,746 structures, with the added atoms on the surface, in its bonds and beneath it. From the lowest, 200 more were tried on another learned potential. The lowest from a search that began on the surface as it was first made was a start and a candidate too. The lowest structures on like materials and with other added elements were also tried here, first on a learned potential. The surface's own atoms could move, but none was added or lost. A structure didn't count if a molecule had come off (but for a hydride that hydrogen bonds hold), if two like added atoms had bonded, if one lay among the held atoms, or if it stood over 6 Å above the starting top. DFT calculated 21 of them and relaxed 17, with PET-MAD-S choosing the optimiser's steps. The lowest in this cell needn't be the real surface's form, nor one that it can reach.", "known_errors": "This surface's values haven't been checked against measurements. On elemental metals, r²SCAN+rVV10 overbound 14 measured adatoms by a mean 12% of their bonds (0.41 eV), and RPBE erred by 5%. Against nine measured enthalpies of reactions among main-group gases, the bare electronic energies were off by a mean 2% (0.16 eV) in r²SCAN+rVV10, 8% in RPBE, 5% in rev-vdW-DF2 and 2% in HSE06. Against four of tungsten's fluorides, which also lack spin–orbit coupling, r²SCAN+rVV10 overbound by a mean 7% (0.9 eV). Removal energies haven't been checked against measurements, and aren't etch rates. They can jump by several eV between coverages, with how well the hole heals. Of about 1,600 whose remaining atoms another calculation also reached, a fifth were over 10% lower with the rest in its lowest known form. RPBE's removal energies can be far below the others'. In one test each on Si, TiN and HfO₂, relaxing the slabs in RPBE at its own volume raised them by 1, 5 and 19% (up to 0.65 eV), which closed under a fifth of that difference. A second search, twice as hard and from another seed, ended over 0.05 eV a cell above or below the first in 3 of 78 plain overlayers, and in 33 of 76 rebuilt layers. Those 33 differed by a median 3% of the mean reaction energy (0.04 eV), and four by over 10%. On the same structures and one k-point, VASP differed from our DFT code by a mean 0.7% in both 173 reaction energies (0.01 eV) and 100 removal energies (0.03 eV). Lower structures can still have been missed. A rebuilt layer's shift of levels depends on the structure that its search ended in, which all the methods share. In 76 such layers a second search moved it by a mean 22% (0.24 eV) in r²SCAN+rVV10, and by up to 2 eV, with a change of sign. It moved 78 plain overlayers' shifts by a mean 4%, and seven of those by 0.05 to 0.5 eV.", "lowest_structure_in_r²SCAN+rVV10": "Back bonds broken in the cell: 2. Added atoms that lie beneath a neighbour, other than H on N, O or a halogen: 0. Still whole: 0 of the 6 HF. New bonds among the surface's own atoms: 2 Hf–O. These changes count from the rearranged start. Of the back bonds of the surface as it was first made it breaks fewer (none), so some may only undo that rearrangement.", "reaction_energies_eV (negative is downhill)": [{"reaction": "HF(g) → HF(surface, split or whole)", "mean_from_the_starting_surface": {"r²SCAN+rVV10": -2.27, "RPBE": -1.41, "rev-vdW-DF2": -1.97, "HSE06": -1.92}, "methods_on_its_sign": "they agree", "mean_from_3_to_6_in_the_cell": {"r²SCAN+rVV10": -1.98, "RPBE": -1.14, "rev-vdW-DF2": -1.69, "HSE06": -1.65}}], "taking_off_an_atom": {"about": "The energy to take one atom of the surface into the gas, alone or with ligands from within 5 Å. PET-MAD-S ranked up to 12 unlike atoms that have enough within that reach, mostly with only their own and the nearest others, and DFT relaxed what the easiest of those left behind. That had no further search, so each value is an upper bound on its reaction's energy in this cell. A lone atom was taken from a modified site. Bonds and moves are net changes, since a like atom can drop into the hole. Only these products were tried.", "from_this_surface": [{"leaves_as": "HfF₄(g)", "its_unpaired_electrons_in_r²SCAN+rVV10": 0, "energy_eV": {"r²SCAN+rVV10": 5.86, "RPBE": 2.74, "rev-vdW-DF2": 4.86, "HSE06": 4.47}, "methods_on_the_sign": "they agree", "bonds_cut": {"Hf–F": 6, "Hf–O": 5}, "net_bonds_gained_by_the_rest": {"Hf–O": 2}, "its_ligands": "It had 1 of its 4 ligands, and took 3 from other atoms.", "atoms_tried": 4, "largest_move_of_the_rest_Å": 3.19}, {"leaves_as": "H₂O(g)", "its_unpaired_electrons_in_r²SCAN+rVV10": 0, "energy_eV": {"r²SCAN+rVV10": 1.76, "RPBE": 0.84, "rev-vdW-DF2": 1.48, "HSE06": 1.44}, "methods_on_the_sign": "they agree", "bonds_cut": {"Hf–O": 2, "O–H": 1}, "net_bonds_gained_by_the_rest": {"Hf–F": 1}, "its_ligands": "It had 1 of its 2 ligands, and took 1 from other atoms.", "atoms_tried": 9, "largest_move_of_the_rest_Å": 2.31}]}, "the_modified_layer": {"about": "All in r²SCAN+rVV10, as means over each group. For the surface's own atoms, two numbers are the values before and after the modification. Bonds are judged by distance. A back bond joins two of the starting surface's atoms, other than H and terminal groups, and counts as broken once it's 25% longer or another atom has gone into it. ICOHP (more negative for a stronger covalent bond, and not a bond energy) and the bond order ICOBI come from our DFT code's own, still provisional projection, and compare only between bonds of the same elements. Bader's charges are left out where their basins are in doubt. Löwdin's depend on the projection, and show only trends.", "added_atoms": [{"atoms": "4 F, bonded to 2 Hf", "height_over_those_Å": 1.26, "Bader_charge_e": -0.77, "Löwdin_charge_e": -0.47, "F–Hf": {"length_Å": 2.142, "range_Å": [2.1, 2.18], "ICOHP_eV": -3.79, "ICOBI": 0.38}}, {"atoms": "2 F, bonded to 1 Hf", "height_over_those_Å": 1.8, "Bader_charge_e": -0.74, "Löwdin_charge_e": -0.5, "F–Hf": {"length_Å": 1.965, "ICOHP_eV": -6.18, "ICOBI": 0.7}}, {"atoms": "6 H, bonded to 1 O", "height_over_those_Å": 0.65, "Bader_charge_e": 0.63, "Löwdin_charge_e": 0.42, "H–O": {"length_Å": 0.971, "ICOHP_eV": -9.16, "ICOBI": 0.75}}], "lowest_and_highest_added_atom_over_the_starting_top_Å": [0.12, 0.93], "mean_distance_to_the_nearest_like_added_atom_Å": {"H": 3.2, "F": 3.04}, "the_surface's_atoms": [{"atoms": "6 Hf, bonded to 1 F of the added atoms", "rise_Å": -0.03, "Bader_charge_e": [2.65, 2.74], "change_of_Löwdin_charge_e": 0.09, "back_bonds_an_atom": {"before": 5.7, "kept": 5.7}, "kept_back_bonds": {"to": "O", "length_Å": [2.096, 2.123], "ICOHP_eV": [-5.22, -4.74], "ICOBI": [0.653, 0.572]}}, {"atoms": "2 Hf, bonded to 2 F of the added atoms", "rise_Å": 0.06, "Bader_charge_e": [2.65, 2.79], "change_of_Löwdin_charge_e": 0.08, "back_bonds_an_atom": {"before": 5.0, "kept": 4.0, "broken": 1.0, "new": {"O": 1.0}}, "kept_back_bonds": {"to": "O", "length_Å": [2.069, 2.152], "ICOHP_eV": [-5.35, -4.39], "ICOBI": [0.687, 0.526]}}, {"atoms": "6 O, bonded to 1 H of the added atoms", "rise_Å": -0.12, "Bader_charge_e": [-1.27, -1.29], "change_of_Löwdin_charge_e": -0.03, "back_bonds_an_atom": {"before": 2.0, "kept": 1.7, "broken": 0.3, "new": {"Hf": 0.3}}, "kept_back_bonds": {"to": "Hf", "length_Å": [1.955, 2.118], "ICOHP_eV": [-7.19, -4.66], "ICOBI": [0.959, 0.555]}}], "broken_back_bonds_in_the_cell": 2}, "levels_eV": {"about": "The edges are the highest filled and lowest empty levels on the mesh, from the vacuum over the top face. The whole slab's are often states of its untreated back, so the upper half's take only levels with a third or more of their weight above about the starting slab's middle, and can jump by 1 eV or more as a level crosses that share. They are a thin slab's, which may be surface states, and aren't the bulk's ionisation energy or electron affinity.", "edges": {"r²SCAN+rVV10": {"before": {"whole_slab": [-7.71, -3.46], "upper_half": [-8.09, -3.24]}, "after": {"whole_slab": [-7.35, -3.1], "upper_half": [-7.92, -2.87]}}, "HSE06": {"before": {"whole_slab": [-8.45, -3.1], "upper_half": [-8.83, -2.92]}, "after": {"whole_slab": [-8.12, -2.77], "upper_half": [-8.68, -2.49]}}}, "rise_of_the_vacuum_level_over_the_held_atoms'_potential": {"r²SCAN+rVV10": -0.36, "RPBE": -0.32, "rev-vdW-DF2": -0.36, "HSE06": -0.34}}, "other_structures": {"others_that_r²SCAN+rVV10_relaxed_to_within_0.01_to_0.2_eV_a_cell": 6, "some_with_other_sites_or_bonds (which needn't be the next lowest)": [{"r²SCAN+rVV10_energy_above_this_one_eV_a_cell": 0.17, "added_atoms": "6 H bonded to 1 O; 4 F bonded to 2 Hf; 2 F bonded to 1 Hf. Broken bonds of the surface's own: 0."}]}, "structure": {"about": "Relaxed in r²SCAN+rVV10, in Cartesian Å, and without its 56 deepest atoms.", "cell": [[10.179, 0.0, 0.0], [0.0, 10.368, 0.0], [0.0, 0.0, 29.0]], "added": ["F 4.46 0.74 12.96", "F 9.55 0.74 12.96", "H 2.41 1.54 12.91", "H 7.50 1.54 12.91", "H 5.94 9.83 12.24", "H 0.85 9.83 12.24", "H 6.86 5.71 12.24", "H 1.77 5.71 12.24", "F 2.85 8.97 12.15", "F 7.94 8.97 12.15", "F 8.04 3.82 12.15", "F 2.95 3.82 12.15"], "others": ["O 2.44 6.38 12.00", "O 7.53 6.38 12.00", "O 2.20 1.33 11.99", "O 7.29 1.33 11.99", "O 5.57 4.35 11.54", "O 0.48 4.35 11.54", "O 5.56 9.40 11.46", "O 0.47 9.40 11.46", "Hf 3.83 0.27 11.16", "Hf 8.92 0.27 11.16", "Hf 3.93 5.28 10.98", "Hf 9.02 5.28 10.98", "Hf 6.65 2.91 10.74", "Hf 1.56 2.91 10.74", "Hf 6.83 7.94 10.69", "Hf 1.75 7.94 10.69", "O 5.09 6.86 10.43", "O 0.00 6.86 10.43", "O 5.03 1.71 10.38", "O 10.12 1.71 10.38", "O 3.26 9.13 9.71", "O 8.35 9.13 9.71", "O 3.17 3.94 9.66", "O 8.26 3.94 9.66", "O 2.72 1.28 9.44", "O 7.81 1.28 9.44", "O 7.87 6.47 9.38", "O 2.78 6.47 9.38", "O 6.00 8.69 8.88", "O 0.91 8.69 8.88", "O 5.91 3.57 8.86", "O 0.82 3.57 8.86", "Hf 4.33 7.59 8.49", "Hf 9.42 7.59 8.49", "Hf 4.28 2.35 8.48", "Hf 9.37 2.35 8.48", "Hf 2.10 10.14 8.09", "Hf 7.19 10.14 8.09", "Hf 7.16 4.96 8.03", "Hf 2.07 4.96 8.03"]}, "beyond_DFT": {"method": "The RPA is exact exchange and the random-phase approximation's correlation on PBEsol's orbitals, in our DFT code, as single points without spin on the r²SCAN+rVV10 structures, and rSE adds renormalised single excitations. The slabs have one shifted k-point, or 2×2 where that needed a large correction, and 10 Å or more of vacuum, and the response a cutoff of 200 eV, with our DFT code's own corrections for the mesh and that cutoff. A 2×2 mesh moved three such energies by at most 2%, and six with large corrections by 1 to 22% (about 0.02 eV at most). 400 eV moved three on Si(100) by about 1%. These values haven't been checked against measurements.", "k_mesh": "1×1", "reaction": "HF(g) → HF(surface, split or whole)", "mean_from_the_starting_surface_eV": {"RPA": -2.04, "RPA+rSE": -2.27}, "doubts": ["rSE may overbind on a metal with an empty d shell: against 13 measured adsorptions on TiO₂ it did so by a mean 29% (0.23 eV), where the plain RPA erred by 8%."]}, "run_times": ["r²SCAN+rVV10 relaxation of the starting surface in our DFT code, with other functionals' single points, 2 runs (96 atoms): 621 to 896 s each on 16 vCPUs (AMD EPYC).", "r²SCAN+rVV10 relaxations of a gas in our DFT code, with other functionals' single points, 3 runs (2 to 5 atoms): 202 to 1,851 s each on 8 vCPUs (AMD EPYC).", "relaxations with the treatment undone, on the learned potential PET-MAD-S (1.6): 60 s on 16 vCPUs (AMD EPYC 9755).", "HSE06 single points in our DFT code, from r²SCAN+rVV10's states, 2 runs (96 to 103 atoms): 2,019 to 6,899 s each on 32 vCPUs (AMD EPYC 9755, Intel Xeon).", "basin hopping on the learned potentials PET-MAD-XS and PET-MAD-S (1.6), 2 runs (108 atoms): 2,502 to 3,083 s each on 16 vCPUs (AMD EPYC, Intel Xeon).", "random changes to structures, with no calculation: 9 s on 4 vCPUs (AMD EPYC).", "relaxations with a learned potential, and not DFT, 3 runs (108 atoms): 1 to 25 s each on one shared H100.", "r²SCAN+rVV10 relaxations of a coverage's candidates in our DFT code, with other functionals' single points (108 atoms): 5,128 s on 16 vCPUs (Intel Xeon).", "r²SCAN+rVV10 relaxations of the surfaces that products leave behind, in our DFT code, with other functionals' single points (105 atoms): 3,318 s on 16 vCPUs (Intel Xeon).", "the RPA on PBEsol's orbitals, in our DFT code, 2 runs (96 to 108 atoms): 50 to 55 s each on one H100.", "the RPA on PBEsol's orbitals, in our DFT code (2 atoms): 10 s on one H200."]}